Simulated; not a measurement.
{"material": "amorphous Si₆₂C₃₈ at 2.280 g/cm³", "nominal_atomic_percent": {"C": 38.0, "Si": 62.0}, "how_its_cells_were_made": "Learned potentials (NEPs) cooled 6 melts of about 100 atoms (starting temperature 3100 to 3700 K) at 7 to 510 K/ps, at the stated density. Of several coolings of each, the amorphous one of lowest energy was annealed by the learned potential PET-MAD. The amorphous ones were 6 from the NEP fitted to PBEsol. VASP, in r²SCAN+rVV10 without spin, then relaxed each glass's atoms at 0 K. Springs hindered gas molecules from forming while it was hot. The density is an input. So fast a quench leaves far more dangling bonds than a real film has, and the composition may really crystallise or unmix.", "cells": 5, "density": {"method": "It's an input.", "g_per_cm3": 2.28}, "pressure": {"method": "The static pressure at that density, in r²SCAN+rVV10 by our DFT code.", "known_error": "It was within 1.5 GPa of VASP's in 19 films. It depends on the quench, and isn't a prediction of a deposited film's stress.", "gpa": -6.1}, "thermal_conductivity": {"method": "Calculated by the harmonic theory of Allen and Feldman, in r²SCAN+rVV10 without spin, by our plane-wave PAW DFT code. That relaxed each cell's atoms again at its volume, to 0.003 eV/Å, and found its force constants by perturbation theory, at 500 eV and the k-point (¼, ¼, ¼). They were interpolated to 4×4×4 wavevectors. The long-ranged forces of the Born charges are left out in every cell, where the filled and empty levels at that k-point, which may be a defect's, lie within 0.5 eV, and the levels there are smeared by 0.05 eV. A mode's diffusivity sums its couplings to the others by the heat flux, and we gave that sum's delta function a Gaussian's standard deviation of 1.4 meV, which is four spacings of the lower half of the modes. The modes have Bose–Einstein statistics, and the structure is frozen at every temperature. Anharmonicity, the long free paths of sound waves, any electrons' heat and a film's interfaces are left out.", "known_error": "It failed its check, and can read far too low. For 17 films of silicon nitride, silicon and carbon at room temperature, it gave a median 0.7 of the measured value, and 0.4 to 1.0 for eight in ten. It told them apart no better than one constant does. Hydrogenated silicon came out at a third of the measured value, and a bulk diamond-like carbon at under a tenth. Three carbon films read 0.8 to 1.5 at room temperature, and 0.4 to 0.9 at 100 K.", "numerical_tests": "In tests on ten networks' cells, more k-points moved the value at 300 K by 1% or less, and the Born charges' forces by up to 3%. Twice the atoms raised silicon's by 11%. VASP's force constants, with our own sum, agreed within about 1% in one cell.", "cautions": ["Some of these results are doubtful; see the notes after them."], "at_300_k_w_per_m_k": 0.783, "its_standard_error_over_the_cells": 0.01, "by_cell_at_300_k_w_per_m_k": {"1": 0.807, "2": 0.803, "3": 0.741, "4": 0.806, "5": 0.759}, "thermal_diffusivity_at_300_k_mm2_per_s": 0.455, "by_temperature_w_per_m_k": {"100 K": 0.367, "150 K": 0.544, "200 K": 0.659, "250 K": 0.734, "300 K": 0.783, "400 K": 0.841, "500 K": 0.872, "600 K": 0.891}, "notes_on_the_results": {"cautions": ["In every cell, halving or doubling the Gaussian changes the value at 100 K by 11 to 16%."]}}, "minimum_thermal_conductivity": {"method": "Cahill and Pohl's formula, for comparison, with the speeds of sound from Voigt's averages of VASP's r²SCAN+rVV10 elastic constants. For those a learned potential proposed how the ions follow a strain.", "known_error": "For 17 films, the value at 300 K was a median 0.75 of the measured one, and 0.55 to 1.5 for eight in ten. It told them apart no better than one constant does.", "longitudinal_and_transverse_speeds_km_per_s": [8.19, 5.24], "at_300_k_w_per_m_k": 1.3, "at_high_temperature_w_per_m_k": 1.6}, "thermodynamics": {"method": "Our harmonic sums over the same r²SCAN+rVV10 modes of our DFT code, at constant volume.", "known_error": "They weren't checked against measurements. They leave out anharmonicity, expansion, the glass transition and the configurational entropy.", "heat_capacity_j_per_g_k": {"100 K": 0.214, "150 K": 0.39, "200 K": 0.541, "250 K": 0.661, "300 K": 0.755, "400 K": 0.882, "500 K": 0.958, "600 K": 1.01}, "vibrational_entropy_at_300_k_j_per_k_and_mole_of_atoms": 13.6, "zero_point_energy_mev_per_atom": 86.8}, "vibrations": {"method": "Our sums over the same harmonic r²SCAN+rVV10 modes and Allen–Feldman diffusivities of our DFT code, with the cells pooled. A participation ratio is 1 where all atoms share a mode's energy equally.", "known_error": "They weren't checked against measurements. In four cells of various glasses, VASP's wavenumbers agreed within about 5 cm⁻¹ (root mean square). So small a cell describes the lowest band poorly, and overstates a localised mode's participation ratio.", "columns": ["per cent of the modes", "their mean diffusivity in mm²/s", "per cent of the conductivity at 300 K", "their mean participation ratio at Γ"], "by_wavenumber_per_cm": {"0 to 100": [1.6, 2.242, 12.1, 0.07], "100 to 200": [10.0, 0.804, 25.3, 0.32], "200 to 300": [17.5, 0.543, 27.9, 0.42], "300 to 400": [17.1, 0.466, 21.1, 0.43], "400 to 500": [13.3, 0.294, 9.0, 0.36], "500 to 600": [9.6, 0.118, 2.2, 0.22], "600 to 700": [9.6, 0.066, 1.0, 0.12], "700 to 800": [10.9, 0.072, 1.0, 0.14], "800 to 900": [7.6, 0.061, 0.5, 0.1], "900 to 1000": [2.5, 0.019, 0.0, 0.05], "1000 to 1100": [0.2, 0.0, 0.0, 0.02]}}, "notes_on_the_results": {"remarks": ["At this density 1 of the 6 melts ended with a large hole, or with no network that runs through the cell in all three directions, and is left out.", "The cells that count have small voids, as 5% of their volume lies over 2.5 Å from any atom."]}, "run_times": ["r²SCAN+rVV10 relaxation, perturbation theory and Allen–Feldman sums in our DFT code, 5 runs (100 atoms): 561 to 611 s each on 16 vCPUs (AMD EPYC)."]}